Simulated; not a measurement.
{"step": "CH3CH(CH3)CH(CH3)CH3* → CH3CH(CH3)C(CH3)CH3* + H*", "face": "Ru(10-15)", "about": "Part of a network of reactions for the thermal atomic layer deposition of Ru on itself. The slab was cut from the crystal at rev-vdW-DF2's lattice (a = 2.711, c = 4.276 Å), and is 7.2 Å thick, with its lowest 50% of atoms held. It has narrow (0001) terraces, between steps of both close-packed sorts. In rev-vdW-DF2's tests of this slab with Cl, CO and an adatom, a finer k-mesh than the energies' moved an energy of adsorption by up to 0.01 eV (0.6%), a wider cell (where the site was the same) by 0.01 eV (0.6%), and more held layers by 0.13 eV (7.0%), where the percentages are of those energies' mean size.", "method": "Plane-wave PAW DFT in our DFT code. rev-vdW-DF2 made the structures and vibrations, from starts that learned potentials proposed, and r²SCAN+rVV10, optB88-vdW and RPBE are single points on those structures. optB88-vdW is close kin to rev-vdW-DF2, so their agreement shows little, and RPBE has no dispersion, so it binds large fragments too weakly. A star marks what is adsorbed. Each fragment is alone in its cell on a clean face, where a film that grows is crowded and rough. Energies are electronic, with no zero-point energy unless they say so. The slab is Ru80, with its lowest 40 atoms held, in a cell of 1.35 nm² by 25 Å, with a dipole correction. Its k-mesh is 2×2 shifted for structures and 3×3 for energies, which are extrapolated from a Gaussian smearing of 0.2 eV. Each energy had a search for lower electronic states. rev-vdW-DF2's also tested for a magnet, and the other methods have spin only where it found one. Wavenumbers are with the slab held still, so by the reduced mass the stretch of a bond to one of its atoms is too low, by up to about half where that atom is much the lighter. Reactants and products are each at their lowest found, and apart, from runs that aren't among those timed here. Free molecules and solids were relaxed in rev-vdW-DF2 too, in cells and meshes of their own, and each method has one cutoff for them and the slab. Atoms count as bonded within 1.22 times the sum of their covalent radii plus 0.1 Å, and hollows of different stacking aren't told apart.", "search": "The learned potential PET-MAD began 18 scans and 40 guesses with the bonds half made, and refined the lowest, which it also tried at 24 other places. Another learned potential climbed from 32 copies of the lowest tops. DFT tried 4 of the lowest paths, and a lower one may exist. Moves between sites and conformers are taken to be faster than the step. One calculator jumped between all these structures, which is the likely cause of any warning on its trajectory's energy.", "known_errors": ["Against 15 barriers of small molecules on Ru, Rh, Ir and NiAl, derived from measurements (three are those of functionals that match molecular beams, one of them RPBE), the mean absolute error was 0.41 eV (46% of the mean size) in rev-vdW-DF2, 0.50 (55%) in r²SCAN+rVV10, 0.35 (39%) in optB88-vdW and 0.16 (18%) in RPBE. On average rev-vdW-DF2 put the 7 from the gas 0.56 eV (77%) too low, the 5 splittings on the surface 0.29 eV (31%) too low and the 3 recombinations 0.28 eV (22%) too high. In rev-vdW-DF2, 29 differences between them of over 0.2 eV (0.87 on average) were 58% off, and 86% had the right sign. So rev-vdW-DF2 missed our pass mark (0.2 eV and 25%, with differences under 50% off and 85% right in sign). RPBE met it. Trends between faces are barely tested. No measured case had a halogen, a precursor or a large ligand, or was on Mo or a silicide.", "A random 162 steps were searched again on PET-MAD alone, about three times as hard and from another seed. In rev-vdW-DF2 its top was over 0.1 eV lower (about 14% of a typical barrier) in 24, and that much higher in 11. Only 10 of the lower ones were converged saddles that lead to the products, and those were at most 0.5 eV lower.", "As a test of the program alone, VASP made r²SCAN+rVV10 single points on the same structures for 1099 steps of smaller fragments without spin. Its barriers differed from our DFT code's by a mean 0.004 eV (0.6% of their mean size), and by at most 0.03."], "outcome": "The top is a saddle that was converged on DFT's forces, with a negative curvature along its mode. DFT relaxations from its two sides gave the structures before and after it. Those could stop at 0.05 eV/Å, so either may be a shelf and no true minimum.", "top_above_the_reactants_eV": {"rev-vdW-DF2": 0.42, "r²SCAN+rVV10": 0.4, "optB88-vdW": 0.57, "RPBE": 0.8, "range": "0.40 eV, 73% of their mean size (0.17 eV without RPBE)"}, "top_above_the_free_molecule_eV": {"rev-vdW-DF2": -0.48, "r²SCAN+rVV10": -0.81, "optB88-vdW": -0.39, "RPBE": 1.13, "range": "1.94 eV, 276% of their mean size (0.42 eV without RPBE)", "signs": "differ, but only by RPBE's"}, "reaction_energy_eV": {"rev-vdW-DF2": -0.29, "r²SCAN+rVV10": -0.37, "optB88-vdW": -0.17, "RPBE": 0.04, "range": "0.41 eV, 189% of their mean size (0.20 eV without RPBE)", "signs": "differ, but only by RPBE's"}, "rates": {"about": "By transition-state theory, at kT/h over the highest in free energy of the top and the two sides, with no tunnelling, diffusion or count of equivalent paths. Where two fragments meet, a constant is per site, and is to be multiplied by both coverages. The adsorbate's atoms vibrate harmonically on a rigid slab, with imaginary modes and those under 50 cm⁻¹ raised to that, which understates the entropy of what is loosely bound.", "°C": [200, 300, 400], "forward": {"rev-vdW-DF2_zero_point_change_to_the_top_eV": -0.19, "rev-vdW-DF2_prefactor_over_the_top_at_300_°C_per_s": "7.2e+11", "log10_rate_constant_per_s": {"rev-vdW-DF2": [9.3, 9.8, 10.1], "r²SCAN+rVV10": [9.6, 10.0, 10.3], "optB88-vdW": [7.7, 8.5, 9.0], "RPBE": [5.3, 6.5, 7.4], "range": [4.3, 3.5, 2.9], "range_without_RPBE": [1.9, 1.5, 1.3]}}, "backward": {"rev-vdW-DF2_zero_point_change_to_the_top_eV": 0.01, "rev-vdW-DF2_prefactor_over_the_top_at_300_°C_per_s": "3.3e+12", "log10_rate_constant_per_s": {"rev-vdW-DF2": [4.8, 6.2, 7.1], "r²SCAN+rVV10": [4.2, 5.7, 6.7], "optB88-vdW": [4.4, 5.8, 6.9], "RPBE": [4.3, 5.8, 6.8], "range": [0.6, 0.5, 0.4], "range_without_RPBE": [0.6, 0.5, 0.4]}}, "from_the_gas": {"about": "Of an ideal gas that is trapped at every collision, and then either leaves or takes this step, on 15 sites a nm².", "collisions_per_site_and_s_at_10_Pa": [8700.0, 7900.0, 7300.0], "log10_chance_per_collision": {"rev-vdW-DF2": [0.0, 0.0, -0.2], "r²SCAN+rVV10": [0.0, 0.0, 0.0], "optB88-vdW": [0.0, -0.2, -0.6], "RPBE": [-15.1, -13.2, -11.9], "range": [15.1, 13.2, 11.9], "range_without_RPBE": [0.0, 0.2, 0.6]}}}, "in_rev-vdW-DF2": {"apart": {"CH3CH(CH3)CH(CH3)CH3*": "no bond to the slab", "CH3CH(CH3)C(CH3)CH3*": "C to 1 Ru (×2); H to 1 Ru", "H*": "H to 2 Ru"}, "along_the_path": {"before": {"eV_against_the_top_on_the_structures_mesh": -0.31, "parting_C5–H6_Å": 1.14, "bonded": "H to 1 Ru"}, "top": {"eV_against_the_top_on_the_structures_mesh": 0.0, "parting_C5–H6_Å": 1.46, "bonded": "C to 1 Ru (×2); H to 1 Ru (×3)"}, "after": {"eV_against_the_top_on_the_structures_mesh": -0.37, "parting_C5–H6_Å": 2.26, "bonded": "C to 1 Ru (×2); H to 1 Ru; H to 2 Ru"}}, "at_the_top": {"bonds_to_the_slab_Å": {"C1–Ru(s)": [2.36], "H4–Ru(s)": [1.86], "C5–Ru(s)": [2.29], "H6–Ru(s)": [1.76], "H15–Ru(s)": [1.99]}, "own_bonds_Å": {"C1–H4": 1.19, "C1–C5": 1.52, "C5–C7": 1.53, "C5–C11": 1.55, "C11–C13": 1.53, "C13–H15": 1.14, "C11–C17": 1.54}, "bader_charge_e": -0.03, "bader_charges_e": {"C1": -0.07, "C5": -0.08, "C7": 0.02, "C11": 0.07, "C13": -0.07, "C17": 0.02}, "work_function_eV": {"clean": 4.87, "with_it": 3.98}, "d_band_centre_of_the_bonded_atoms_when_clean_eV": -1.32, "largest_move_of_a_slab_atom_Å": 0.13, "wavenumbers_cm-1": "736i 55 67 85 119 147 208 225 234 246 298 314 343 366 384 428 483 568 714 753 847 880 911 930 955 994 1025 1060 1090 1102 1145 1170 1264 1266 1296 1316 1347 1361 1384 1388 1408 1414 1443 1451 1474 1571 1598 2076 2449 2804 2852 2872 2940 2943 2960 2988 2993 3004 3024 3026", "structure_Å": "C1 0.00 0.00 2.32; H2 0.19 0.87 2.97; H3 0.37 -0.92 2.79; H4 0.83 0.18 1.49; C5 -1.45 -0.11 1.90; H6 -1.91 -0.05 0.51; C7 -2.04 -1.49 2.20; H8 -2.00 -1.70 3.28; H9 -1.46 -2.29 1.69; H10 -3.08 -1.58 1.85; C11 -2.36 1.03 2.42; H12 -3.35 0.88 1.95; C13 -1.88 2.43 2.03; H14 -0.79 2.59 2.22; H15 -2.20 2.62 0.95; H16 -2.41 3.22 2.58; C17 -2.55 0.95 3.95; H18 -3.00 0.00 4.25; H19 -3.22 1.76 4.28; H20 -1.59 1.07 4.48; Ru(s) -0.23 0.09 -0.03; Ru(s) -0.52 2.83 -0.10"}}, "notes": ["In RPBE the reactant lies above the free molecule at this structure, so that method's rates here mean little.", "No barrier was sought between the gas and its adsorbed state."], "run_times": ["a search for a fragment's poses with the learned potential PET-MAD (100 atoms): 828 s on 16 vCPUs (AMD EPYC).", "a search for a step's saddles with the learned potential PET-MAD (100 atoms): 1,019 s on 16 vCPUs (AMD EPYC).", "rev-vdW-DF2 search for a saddle and its ends in our DFT code, with the learned potential PET-MAD choosing the steps, 2 runs (100 atoms): 835 to 1,477 s each on 16 vCPUs (AMD EPYC, Intel Xeon).", "rev-vdW-DF2 relaxation of a slab in our DFT code (80 atoms): 45 s on 16 vCPUs (AMD EPYC).", "rev-vdW-DF2 single point on a slab in our DFT code, with a search for lower electronic states, 3 runs (80 to 100 atoms): 31 to 462 s each on 16 vCPUs (AMD EPYC).", "r²SCAN+rVV10 single point on a slab in our DFT code, with a search for lower electronic states, 2 runs (80 to 100 atoms): 170 to 228 s each on 16 vCPUs (AMD EPYC).", "optB88-vdW single point on a slab in our DFT code, with a search for lower electronic states, 2 runs (80 to 100 atoms): 45 to 101 s each on 16 vCPUs (AMD EPYC, Intel Xeon).", "RPBE single point on a slab in our DFT code, with a search for lower electronic states, 2 runs (80 to 100 atoms): 39 to 211 s each on 16 vCPUs (AMD EPYC, Intel Xeon).", "searches for saddles and their ends with a learned potential, and not DFT (100 atoms): 8 s on one shared H100.", "rev-vdW-DF2 force constants of an adsorbate by finite differences in our DFT code, 4 runs (100 atoms): 637 to 2,223 s each on 16 vCPUs (AMD EPYC, Intel Xeon)."]}